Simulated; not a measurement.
{"formula": "CaLaAgFeO6", "space_group": "Pc", "property": "Bader charges", "method": {"name": "r²SCAN+U (U = 2.5 eV on Fe), with Bader's analysis of the density", "program": "our DFT code", "known_error": "In our tests on over 100 crystals, our DFT code's and VASP's mean charges of an element differed by 0.01 e in the median, and by about 0.3 e at most, in perchlorates, where our DFT code's match a calculation with all the electrons."}, "notes": ["Sites are numbered by element in the order of the structure's list, and are given only where an element's atoms differ by 0.05 e or more.", "A Bader charge is not an oxidation state: in a salt it's usually smaller, and in an alloy it also counts how the atoms share the space.", "Our own script averages the atoms' charges, and gives any maximum of the density on a bond between two like atoms of a non-metal or metalloid to those atoms.", "The remaining notes are on the crystal's structure and ground state.", "In our tests on oxides, the gap in r²SCAN with a U missed measured ones by 0.5 eV on average, and was about as often too wide as too narrow.", "r²SCAN+U can choose the wrong magnetic order, or give one to a crystal that really has none."], "structure": {"cell": {"a": 5.464, "b": 6.32, "c": 9.295, "beta": 127.08}, "sites": [["Ag", "2a", 0, 0.2298, 0], ["Ca", "2a", 0.2656, 0.1642, 0.7504], ["La", "2a", 0.7301, 0.3484, 0.2519], ["Fe", "2a", 0.4927, 0.2127, 0.5092], ["O", "2a", 0.1526, 0.2025, 0.2601], ["O", "2a", 0.2756, 0.389, 0.5472], ["O", "2a", 0.37, 0.0582, 0.0564], ["O", "2a", 0.6566, 0.4113, 0.9512], ["O", "2a", 0.7353, 0.1038, 0.459], ["O", "2a", 0.8583, 0.276, 0.7453]], "relaxed_in": "r²SCAN+U (U = 2.5 eV on Fe)", "starting_structure": "a calculated one from the Materials Project"}, "values": {"mean_charges_e": {"Ag": 1.16, "Ca": 1.61, "La": 2.2, "Fe": 1.9, "O": -1.14}, "charges_of_unlike_sites_e": {"O1": -1.12, "O2": -1.19, "O3": -1.17, "O4": -1.12, "O5": -1.16, "O6": -1.1}, "mean_basin_volumes_Å3": {"Ag": 13.4, "Ca": 11.5, "La": 17.5, "Fe": 7.4, "O": 13.0}}, "ground_state": {"method": "r²SCAN+U", "program": "our DFT code", "energy_above_hull_meV_per_atom": 81, "magnetic_order": "antiferromagnetic"}, "run_times": {"this_property": ["Our DFT code, r²SCAN+U single point with Bader charges (40 atoms, 72 k-points, spin-polarised): 82 s on 16 vCPUs (AMD EPYC)."]}}